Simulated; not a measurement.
{"formula": "Ba2RhSb", "space_group": "Amm2", "property": "plasma frequency and Fermi velocity", "method": {"name": "r²SCAN+rVV10", "program": "The DFT code and BoltzTraP2 26.3.1", "known_error": "In our tests on 28 metals, its plasma frequencies missed the measured ones by 13% in the median and were mostly too high, most of all in the magnets Fe and FeSn, at 1.7 and 2.6 times the measured."}, "notes": ["BoltzTraP2 interpolated the bands from 682 irreducible k-points. The sums over the Fermi surface are at 300 K, without spin–orbit coupling. The plasma frequency is Drude's, unscreened. All electrons are taken to have one mean free path λ, which isn't calculated. Correlations that make electrons heavier are left out."], "values": {"plasma_frequency_eV": 1.78, "rms_fermi_velocity_1e5_m_per_s": 3.93, "resistivity_times_mean_free_path_1e-16_ohm_m2": 66.7, "lowest_plasma_frequency_eV": 1.08, "highest_plasma_frequency_eV": 2.6, "resistivity_times_mean_free_path_along_best_axis_1e-16_ohm_m2": 36.3, "resistivity_times_mean_free_path_along_worst_axis_1e-16_ohm_m2": 137}, "structure": {"cell": {"a": 4.823, "b": 5.018, "c": 11.06}, "sites": [["Ba", "2a", 0, 0, 0], ["Ba", "2b", 0.5, 0, 0.294], ["Rh", "2a", 0, 0, 0.6997], ["Sb", "2b", 0.5, 0, 0.6009]], "relaxed_in": "r²SCAN+rVV10", "starting_structure": "a calculated one from the Alexandria database"}, "ground_state": {"method": "r²SCAN+rVV10", "program": "dft", "energy_above_hull_meV_per_atom": 146, "magnetic_order": "none"}, "notes_on_the_results": {"notes": ["The plasma frequency is 2.60 eV along a, 1.25 along b and 1.08 along c, with a root mean square of 1.78. On their own k-mesh, these sums have 0.26 states per eV and atom at the Fermi level.", "The resistivity times λ is 36.3 × 10⁻¹⁶ Ω m² along a, 98.7 along b and 137 along c, with a harmonic mean of 66.7."]}, "run_times": {"this_property": ["r²SCAN+rVV10 single point with band energies (4 atoms, 320 k-points, bands at 115 k-points): 10 s on 4 vCPUs (AMD EPYC).", "r²SCAN+rVV10 single point with band energies, 4 runs (4 atoms, 320 k-points): from 12 s to 20 s (both of those: bands at 320 k-points) on 16 vCPUs (Intel Xeon), summing to 62 s.", "BoltzTraP2, band interpolation and Boltzmann transport, 3 runs (4 atoms): from 3 s (3 bands, 115 irreducible k-points) to 5 s (3 bands, 682 irreducible k-points) on 4 vCPUs (AMD EPYC), summing to 11 s.", "Together these used 18 vCPU-minutes."]}}